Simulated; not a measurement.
{"formula": "Mg2MnO2(BO3)", "space_group": "Pbam", "property": "Bader charges", "method": {"name": "r²SCAN+U (U = 1.7 eV on Mn), with Bader's analysis of the density", "program": "our DFT code", "known_error": "In our tests on over 100 crystals, our DFT code's and VASP's mean charges of an element differed by 0.01 e in the median, and by about 0.3 e at most, in perchlorates, where our DFT code's match a calculation with all the electrons."}, "notes": ["Sites are numbered by element in the order of the structure's list, and are given only where an element's atoms differ by 0.05 e or more.", "A Bader charge is not an oxidation state: in a salt it's usually smaller, and in an alloy it also counts how the atoms share the space.", "Our own script averages the atoms' charges, and gives any maximum of the density on a bond between two like atoms of a non-metal or metalloid to those atoms.", "The remaining notes are on the crystal's structure and ground state.", "In our tests on oxides, the gap in r²SCAN with a U missed measured ones by 0.5 eV on average, and was about as often too wide as too narrow.", "r²SCAN+U can choose the wrong magnetic order, or give one to a crystal that really has none."], "values": {"mean_charges_e": {"Mg": 1.76, "Mn": 1.82, "B": 2.41, "O": -1.55}, "charges_of_unlike_sites_e": {"O1": -1.34, "O2": -1.45, "O3": -1.68, "O4": -1.64, "O5": -1.64}, "mean_basin_volumes_Å3": {"Mg": 4.5, "Mn": 7.9, "B": 1.5, "O": 13.4}}, "structure": {"cell": {"a": 9.148, "b": 12.634, "c": 2.953}, "sites": [["Mg", "2a", 0, 0, 0], ["Mg", "2d", 0, 0.5, 0.5], ["Mg", "4g", 0.006, 0.2798, 0], ["Mn", "4h", 0.2424, 0.115, 0.5], ["B", "4h", 0.2198, 0.8598, 0.5], ["O", "4g", 0.1136, 0.1422, 0], ["O", "4g", 0.1184, 0.5787, 0], ["O", "4h", 0.1286, 0.3579, 0.5], ["O", "4h", 0.1411, 0.7662, 0.5], ["O", "4h", 0.1442, 0.954, 0.5]], "relaxed_in": "r²SCAN+U (U = 1.7 eV on Mn)", "starting_structure": "a guess, made by putting other elements into another crystal's structure, and relaxing or resizing it with learned potentials"}, "ground_state": {"method": "r²SCAN+U", "program": "our DFT code", "energy_above_hull_meV_per_atom": 0, "magnetic_order": "antiferromagnetic"}, "run_times": {"this_property": ["Our DFT code, r²SCAN+U single point with Bader charges (72 atoms, 60 k-points, spin-polarised): 2.2 min on 16 vCPUs (AMD EPYC)."]}}